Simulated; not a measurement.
{"formula": "NdTa3O9", "space_group": "P2_1/m", "property": "band gap under pressure", "method": {"name": "r²SCAN, from cells of slightly less and more volume with the shape and atoms relaxed, at 0 K", "program": "our DFT code", "known_error": "In our tests of r²SCAN on nine mostly stiff crystals without moments, the gap's dE/d ln V was on average 1.0 eV from the measured one and its dE/dP 7 meV per GPa, though a soft crystal's error per GPa can be many times that; none of those tests used our PAW files with 4f in the core."}, "notes": ["With 4f held in the core, the band edges are those of the other electrons, and the real crystal may have a 4f level between them.", "The slopes leave out spin–orbit coupling, which can change them.", "The remaining notes are on the crystal's structure and ground state.", "Nd is calculated as trivalent, with its 4f electrons held in the core, so their moment and levels are left out. Its PAW file is pslibrary's, regenerated with an added f projector that was set by agreement with VASP.", "The gap in r²SCAN is usually too narrow, but the 4f levels that are left out, above all Pr's and Tb's, can really lie inside a wide gap, and make the real one narrower still.", "The ground state's values with spin–orbit coupling are our DFT code's without it, plus the changes that VASP finds in r²SCAN, since our DFT code can't add it with our PAW files that hold 4f electrons in the core."], "caution": "Some of these results are doubtful; see the notes after them.", "structure": {"cell": {"a": 5.404, "b": 7.546, "c": 8.217, "beta": 92.43}, "sites": [["Nd", "2e", 0.0333, 0.25, 0.4341], ["Ta", "2a", 0, 0, 0], ["Ta", "4f", 0.4739, 0.0073, 0.6992], ["O", "2e", 0.0866, 0.25, 0.9842], ["O", "2e", 0.3523, 0.25, 0.6608], ["O", "2e", 0.441, 0.25, 0.3116], ["O", "4f", 0.1544, 0.5558, 0.7869], ["O", "4f", 0.2662, 0.5377, 0.467], ["O", "4f", 0.3179, 0.5495, 0.1217]], "relaxed_in": "r²SCAN", "starting_structure": "a measured one from the Crystallography Open Database"}, "values": {"gap_slope_with_pressure_meV_per_GPa": 33.8, "gap_slope_with_log_volume_eV": -4.93, "least_direct_gap_slope_with_log_volume_eV": null, "hydrostatic_bulk_modulus_GPa": 146}, "ground_state": {"method": "r²SCAN", "program": "our DFT code", "energy_above_hull_meV_per_atom": 0, "band_gap_eV": 3.79, "band_gap_with_spin_orbit_eV": 3.72, "magnetic_order_without_4f_moments": "none"}, "notes_on_the_results": {"notes": ["With 2% less and more volume (steps of 0.02 in ln V), and the shape and atoms relaxed, the pressure changes by +3.03 and −2.80 GPa, which is a bulk modulus of 146 GPa. Each 1% of volume changes a by 0.31%, b by 0.30% and c by 0.39%, and the angles too.", "The r²SCAN gap changes by +97 meV when squeezed and by −101 meV when stretched, so dE/d ln V is −4.93 eV and dE/dP is 33.8 meV per GPa.", "The least direct gap changes by +70 meV when squeezed and by −114 meV when stretched. Those make no single slope. The squeezed side alone gives a dE/d ln V of −3.49 eV and the stretched side −5.72, and neither counts as a result.", "The remaining notes are on the crystal's structure and ground state.", "Learned potentials relaxed some other structures of this formula and put them higher, and DFT didn't calculate them, so one may still be lower."]}, "run_times": {"this_property": ["Our DFT code, r²SCAN relaxation in a fixed cell, 7 runs (26 atoms, 112 k-points): from 22 s (3 steps) to 83 s (5 steps) on 16 vCPUs, summing to 4.7 min.", "Our DFT code, r²SCAN single point with band energies, 3 runs (26 atoms, 24 k-points): from 11 s (bands at 58 k-points) to 16 s (bands at 56 k-points) on 16 vCPUs, summing to 40 s.", "Together these used 86 vCPU-minutes."]}}